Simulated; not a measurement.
{"series": "Ir(MeCp)(chd)* + O* → Ir(cyclo[C(CH2)CHCHCHCH])(chd)* + OH* (MeCp is methylcyclopentadienyl, C6H7) (chd is 1,3-cyclohexadiene, C6H8) on Ir(111)", "what_changes": "the layer that covers the face", "about": "These values are gathered from the members' own records, and the series may have further members that aren't given here. A pair of members is compared in the methods that have both. The methods disagree on it if two put it in opposite orders, each by more than any stated margin, and it's otherwise too close to tell if one is within that margin. Signs are counted likewise. A percentage is null where the mean size is within the margin. Agreement between methods doesn't show that they're right.", "quantities": [{"quantity": "the top above the reactants, in eV", "methods_and_checks": ["Plane-wave PAW DFT. rev-vdW-DF2 made the structures and vibrations, from starts that learned potentials proposed, and r²SCAN+rVV10, optB88-vdW and RPBE are single points on those structures. optB88-vdW is close kin to rev-vdW-DF2, so their agreement shows little. RPBE has no dispersion, so it binds large fragments too weakly, to the slab and to each other. A star marks what is adsorbed. Energies are electronic, with no zero-point energy unless they say so. PET-MAD ran with D3 dispersion. A covered cell keeps its whole layer, and no barrier to getting through that is counted. Against 15 barriers of small molecules on Ru, Rh, Ir and NiAl, derived from measurements (three are those of functionals that match molecular beams, one of them RPBE), the mean absolute error was 0.41 eV (46% of the mean size) in rev-vdW-DF2, 0.50 (55%) in r²SCAN+rVV10, 0.35 (39%) in optB88-vdW and 0.16 (18%) in RPBE. On average rev-vdW-DF2 put the 7 from the gas 0.56 eV (77%) too low, the 5 splittings on the surface 0.29 eV (31%) too low and the 3 recombinations 0.28 eV (22%) too high. In rev-vdW-DF2, 29 differences between them of over 0.2 eV (0.87 on average) were 58% off, and 86% had the right sign. So rev-vdW-DF2 missed our pass mark (0.2 eV and 25%, with differences under 50% off and 85% right in sign). RPBE met it. Trends between faces are barely tested. No measured case had a halogen, a precursor or a large ligand, or was on Mo or a silicide. That check is of clean faces. Among spectators only two values were checked, water's binding among O on Ru and CO's barrier to burning among O on Rh (with 0.44 of a layer, against the measured 0.5), and the mean absolute error was 0.18 eV (20% of the mean size) in rev-vdW-DF2, 0.33 (37%) in r²SCAN+rVV10, 0.18 (21%) in optB88-vdW and 0.27 (30%) in RPBE. These are too few for a pass."], "members": [{"member": "none", "rev-vdW-DF2": 0.97, "r²SCAN+rVV10": 1.07, "optB88-vdW": 1.07, "RPBE": 1.07}, {"member": "O*, 8 in the cell, or 5.0 a nm²", "rev-vdW-DF2": 1.23, "r²SCAN+rVV10": 1.23, "optB88-vdW": 1.35, "RPBE": 1.46}, {"member": "O*, 12 in the cell, or 7.4 a nm²", "note": "Its own record lists doubts.", "rev-vdW-DF2": 1.13, "r²SCAN+rVV10": 1.29, "optB88-vdW": 1.06, "RPBE": 0.86}], "agreement": {"margin": 0.05, "all methods but RPBE": {"on_each_member's_sign": {"agree": 3, "disagree": 0}, "on_each_pair's_order": {"agree": 1, "disagree": 1, "too_close_to_tell": 1}}, "all methods": {"on_each_member's_sign": {"agree": 3, "disagree": 0}, "on_each_pair's_order": {"agree": 1, "disagree": 2}}, "r²SCAN+rVV10 against rev-vdW-DF2": {"on_each_member's_sign": {"agree": 3, "disagree": 0}, "on_each_pair's_order": {"agree": 2, "disagree": 1}, "mean_difference": 0.0867, "mean_absolute_difference_as_percent_of_the_mean_size": 7.8, "mean_absolute_difference_in_changes_between_members_as_percent_of_their_mean_size": 61.5}, "optB88-vdW against rev-vdW-DF2": {"on_each_member's_sign": {"agree": 3, "disagree": 0}, "on_each_pair's_order": {"agree": 2, "disagree": 0, "too_close_to_tell": 1}, "mean_difference": 0.05, "mean_absolute_difference_as_percent_of_the_mean_size": 8.7, "mean_absolute_difference_in_changes_between_members_as_percent_of_their_mean_size": 73.1}, "RPBE against rev-vdW-DF2": {"on_each_member's_sign": {"agree": 3, "disagree": 0}, "on_each_pair's_order": {"agree": 2, "disagree": 1}, "mean_difference": 0.02, "mean_absolute_difference_as_percent_of_the_mean_size": 18.0, "mean_absolute_difference_in_changes_between_members_as_percent_of_their_mean_size": 192.3}}}]}